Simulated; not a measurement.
{"formula": "Mn2(PO4)Cl", "space_group": "Pna2_1", "property": "Bader charges", "method": {"name": "r²SCAN+U (U = 1.7 eV on Mn), with Bader's analysis of the density", "program": "our DFT code", "known_error": "In our tests on over 100 crystals, our DFT code's and VASP's mean charges of an element differed by 0.01 e in the median, and by about 0.3 e at most, in perchlorates, where our DFT code's match a calculation with all the electrons."}, "notes": ["A Bader charge is not an oxidation state: in a salt it's usually smaller, and in an alloy it also counts how the atoms share the space.", "Our own script averages the atoms' charges, and gives any maximum of the density on a bond between two like atoms of a non-metal or metalloid to those atoms.", "The remaining notes are on the crystal's structure and ground state.", "In our tests on oxides of divalent Mn or Ni, the gap in r²SCAN with a U was mostly too narrow, by up to 1.8 eV.", "r²SCAN+U can choose the wrong magnetic order, or give one to a crystal that really has none."], "structure": {"cell": {"a": 11.416, "b": 8.097, "c": 4.916}, "sites": [["Mn", "4a", 0.1201, 0.1043, 0], ["Mn", "4a", 0.1241, 0.6539, 0.0039], ["P", "4a", 0.1637, 0.878, 0.4544], ["O", "4a", 0.0444, 0.8756, 0.3015], ["O", "4a", 0.1494, 0.8782, 0.7645], ["O", "4a", 0.2258, 0.0358, 0.355], ["O", "4a", 0.2287, 0.7227, 0.3544], ["Cl", "4a", 0.066, 0.3788, 0.2637]], "relaxed_in": "r²SCAN+U (U = 1.7 eV on Mn)", "starting_structure": "a measured one from the Crystallography Open Database"}, "values": {"mean_charges_e": {"Mn": 1.57, "P": 3.87, "O": -1.56, "Cl": -0.76}, "mean_basin_volumes_Å3": {"Mn": 11.3, "P": 2.8, "O": 14.8, "Cl": 29.0}}, "ground_state": {"method": "r²SCAN+U", "program": "our DFT code", "energy_above_hull_meV_per_atom": 0, "magnetic_order": "antiferromagnetic"}, "run_times": {"this_property": ["Our DFT code, r²SCAN+U single point with Bader charges (32 atoms, 96 k-points, spin-polarised): 2.3 min on 16 vCPUs (AMD EPYC)."]}}